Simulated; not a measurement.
{"formula": "Sr5(PO4)3(OH)", "space_group": "P6_3", "property": "relaxed structure and formation energy", "method": {"name": "r²SCAN", "program": "dft", "known_error": "On oxides and halides in our tests, it missed measured formation enthalpies by 0.07 eV per atom and volumes by 1% on average. Its competing phases and elements may have used any of our builds. Put on one zero, their energies agreed within 0.13 meV per atom in nine of ten, but about one magnetic run in fifty ended in another state."}, "notes": ["A learned potential took the relaxation's first steps, and DFT finished it. No distortion of lower symmetry was looked for, except any that an order of spins or orbitals brings, so the crystal may be unstable against one.", "The hull is built from a list of measured and predicted phases of these elements, in the same method. Most of those were relaxed by a learned potential and then loosely by DFT, which in a few left the potential's cell as it was.", "A label such as Sr1 counts that element's sites, in the structure's order.", "Our list of phases has no other structure of this formula, so none was compared.", "The gap in r²SCAN is typically 20 to 30% too narrow, by our tests."], "structure": {"cell": {"a": 9.776, "c": 7.292}, "sites": [["Sr", "2b", "1/3", "2/3", 0], ["Sr", "2b", "1/3", "2/3", 0.4997], ["Sr", "6c", 0.0142, 0.2594, 0.2508], ["H", "2a", 0, 0, 0.4348], ["P", "6c", 0.0337, 0.4008, 0.7522], ["O", "2a", 0, 0, 0.3024], ["O", "6c", 0.0824, 0.3402, 0.5828], ["O", "6c", 0.0894, 0.3525, 0.9257], ["O", "6c", 0.1216, 0.5833, 0.7457], ["O", "6c", 0.1469, 0.6665, 0.2539]], "relaxed_in": "r²SCAN", "before_relaxation": {"source": "a guess, made by putting other elements into another crystal's structure, and relaxing or resizing it with learned potentials", "space_group": "P6_3", "cell": {"a": 9.8, "c": 7.265}, "sites": [["Sr", "2b", "1/3", "2/3", 0], ["Sr", "2b", "1/3", "2/3", 0.4997], ["Sr", "6c", 0.0135, 0.2588, 0.2502], ["H", "2a", 0, 0, 0.4334], ["P", "6c", 0.0336, 0.4007, 0.7517], ["O", "2a", 0, 0, 0.3006], ["O", "6c", 0.0832, 0.3417, 0.5812], ["O", "6c", 0.0891, 0.3517, 0.9253], ["O", "6c", 0.1211, 0.5829, 0.7463], ["O", "6c", 0.1466, 0.6671, 0.2533]]}}, "values": {"formation_energy_eV_per_atom": -3.051, "energy_above_hull_meV_per_atom": 0, "cohesive_energy_eV_per_atom": 5.71, "band_gap_eV": 5.6, "gap_is_direct": false, "least_direct_gap_eV": 5.63, "density_g_per_cm3": 4.07, "volume_Å3_per_atom": 13.72, "magnetic_order": "none", "dimensions_of_bonding": 3, "is_polar": true, "nearest_neighbours_Å": {"H–O": 0.97, "P–O": 1.54, "Sr–O": 2.48}, "neighbours": {"Sr1": "9 O (3 at 2.59, 3 at 2.60 and 3 at 2.84 Å)", "Sr2": "9 O (3 at 2.55, 3 at 2.56 and 3 at 2.96 Å)", "Sr3": "7 O at 2.48 to 2.77 Å [2 more O at 3.42 to 3.52 Å]", "H": "1 O at 0.97 Å, facing 1 O at 2.68 Å (O–H···O 180°)", "P": "4 O (2 at 1.54 and 2 at 1.55 Å)", "O1": "1 H at 0.97 Å and 3 Sr at 2.50 Å", "O2": "1 P at 1.54 Å and 3 Sr (1 at 2.53, 1 at 2.64 and 1 at 2.96 Å)", "O3, O4 and O5": "1 P at 1.54 to 1.55 Å and 3 Sr at 2.48 to 2.84 Å"}, "shortest_distances_of_other_pairs_Å": {"Sr–Sr": 3.64}, "lowest_mixture_of_other_formulas": [{"formula": "Sr3(PO4)2", "space_group": "R-3m", "share_of_atoms": 0.886, "formation_energy_eV_per_atom": -3.162, "structure_is_from": "the Materials Project"}, {"formula": "Sr(OH)2", "space_group": "Pnma", "share_of_atoms": 0.114, "formation_energy_eV_per_atom": -1.973, "structure_is_from": "the Materials Project"}], "energy_above_that_mixture_meV_per_atom": -24}, "measured": ["Measured on Sr5(PO4)3OH (apatite, P63/m): density 4.09 g/cm³ (X-ray density, from lattice parameters)."], "notes_on_the_results": {"notes": ["Through their 9 O, Sr1 and Sr2 each share faces with 2 Sr, edges with 6 Sr and 3 P, and corners with 3 P. Through its 7 O, Sr3 shares edges with 4 Sr and 1 P, and corners with 6 Sr and 4 P. Through its 4 O, P shares edges with 3 Sr, and corners with 6 Sr.", "The formation energy is relative to fcc Sr (ferromagnetic in r²SCAN, unlike the real metal; the moments lower that metal by about 8 meV per Sr atom), H₂ molecules, black P (measured enthalpies usually start from red P or else from white P, which lies higher) and O₂ molecules.", "The relaxed crystal is itself among the listed phases, one built by analogy with a form of Ca₅HP₃O₁₃.", "No moments survive from a start with parallel spins.", "The band gap is indirect, from a point near k = (0.2, 0.07, 0) to Γ. At their nearest, the two edges' k-points lie 0.18 Å⁻¹ apart. The least direct gap lies at Γ. Here k is in the reciprocal axes of the conventional cell."]}, "run_times": {"relaxation_and_ground_state": ["The learned potential PET-MAD, first guess at the structure, which DFT may not use (44 atoms): 18 s on 4 vCPUs (AMD EPYC).", "r²SCAN single point, 2 runs (44 atoms): 18 s (80 k-points) and 26 s (36 k-points, spin-polarised) on 16 vCPUs (Intel Xeon).", "r²SCAN relaxation (44 atoms, 36 k-points, 4 steps): 31 s on 16 vCPUs (Intel Xeon).", "r²SCAN single point with band energies, 2 runs (44 atoms, 36 k-points): 14 s (bands at 17 k-points) and 55 s (bands at 49 k-points) on 16 vCPUs.", "Together these used 40 vCPU-minutes."]}}